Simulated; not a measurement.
{"formula": "La7As5Te", "space_group": "Cmcm", "property": "electric field gradients and quadrupole couplings", "method": {"name": "r²SCAN+rVV10", "program": "dft", "known_error": "In our tests on 74 crystals, none a known magnet or with a U, 83 quadrupole couplings lay typically 10% from the measured ones, but small ones can be far off, and in four salts with nearly degenerate d orbitals Fe's Mössbauer splittings were mostly 1.6 to 3 times too large."}, "notes": ["The gradients are for atoms at rest. Vzz is the tensor's principal value of largest size. A coupling is the size of eQVzz/h, for the isotope's tabulated quadrupole moment Q (Stone, IAEA, INDC(NDS)-0833, 2021). A site's number counts its element's sites in the structure's order.", "Spin–orbit coupling is left out, which can move the gradients at and beside Te. In our tests it moved some heavy elements' by next to nothing, and Bi's in Bi₂Se₃ by over half.", "The gradients are those of the magnetic state, whose order, uneven filling of the orbitals or slight distortion can give a site a gradient or an asymmetry that the structure's symmetry forbids. Where it makes a site's atoms differ, the largest is given. An NQR line leaves out the hyperfine field of that order, which would split it.", "The remaining notes are on the crystal's structure and ground state.", "r²SCAN+rVV10 can give a metal moments that are too large, or that the real one lacks, and can choose the wrong order."], "caution": "Some of these results are doubtful; see the notes after them.", "values": {"sites": {"La1": {"Vzz_1e21_V_per_m2": -9.33, "asymmetry": 0.08, "isotope": "139La", "quadrupole_coupling_size_MHz": 46.5, "highest_NQR_line_MHz": 9.95}, "La2": {"Vzz_1e21_V_per_m2": 13.3, "asymmetry": 0.02, "isotope": "139La", "quadrupole_coupling_size_MHz": 66.1, "highest_NQR_line_MHz": 14.2}, "La3": {"Vzz_1e21_V_per_m2": 2.27, "asymmetry": 0.48, "isotope": "139La", "quadrupole_coupling_size_MHz": 11.3, "highest_NQR_line_MHz": 2.36}, "La4": {"Vzz_1e21_V_per_m2": -0.3, "asymmetry": 0.73, "isotope": "139La", "quadrupole_coupling_size_MHz": 1.5, "highest_NQR_line_MHz": 0.303}, "As1": {"Vzz_1e21_V_per_m2": -1.98, "asymmetry": 0.31, "Vzz_axis": "towards a neighbouring La", "isotope": "75As", "quadrupole_coupling_size_MHz": 14.9, "highest_NQR_line_MHz": 7.55}, "As2": {"Vzz_1e21_V_per_m2": -2.03, "asymmetry": 0.52, "Vzz_axis": "at 20° to its shortest bond (to La)", "isotope": "75As", "quadrupole_coupling_size_MHz": 15.3, "highest_NQR_line_MHz": 7.99}, "As3": {"Vzz_1e21_V_per_m2": 0.97, "asymmetry": 0.52, "Vzz_axis": "at 88° to its shortest bond (to La)", "isotope": "75As", "quadrupole_coupling_size_MHz": 7.31, "highest_NQR_line_MHz": 3.82}, "Te": {"Vzz_1e21_V_per_m2": 5.69, "asymmetry": 0.52}}}, "structure": {"cell": {"a": 4.36, "b": 14.439, "c": 25.665}, "sites": [["La", "4c", 0, 0.4675, 0.25], ["La", "8f", 0, 0.0892, 0.6047], ["La", "8f", 0, 0.1763, 0.1737], ["La", "8f", 0, 0.363, 0.5348], ["As", "4a", 0, 0, 0], ["As", "8f", 0, 0.273, 0.0736], ["As", "8f", 0, 0.455, 0.6436], ["Te", "4c", 0, 0.7996, 0.25]], "relaxed_in": "r²SCAN+rVV10", "starting_structure": "a calculated one from the Alexandria database"}, "ground_state": {"method": "r²SCAN+rVV10", "program": "dft", "energy_above_hull_meV_per_atom": 39, "magnetic_order": "ferromagnetic", "kind_of_order_is_decided_in_this_method": false}, "notes_on_the_results": {"notes": ["By Löwdin's projections, As1's p orbital along the axis of Vzz holds 1.29 electrons, and the two across it 1.30 each on average; As2's p orbital along the axis of Vzz holds 1.30 electrons, and the two across it 1.31 each on average; As3's p orbital along the axis of Vzz holds 1.31 electrons, and the two across it 1.31 each on average. These counts move charge from anions to cations, so they compare only between sites with like neighbours, and to about 0.03 electron. In our tests an imbalance of under 0.2 electron followed the gradient poorly.", "At La1, La2, La3, La4 and Te, a coarser mesh of k-points may change the gradient by up to a quarter, or by 0.04 × 10²¹ V/m² where it is small.", "The remaining notes are on the crystal's structure and ground state.", "The magnetic order is undecided, since a rougher run with opposed spins, which are slight within the atomic spheres, ended near or below parallel spins and wasn't followed up."]}, "run_times": {"this_property": ["r²SCAN+rVV10 single point with electric field gradients, 2 runs (26 atoms, spin-polarised): 65 s (80 k-points) and 3.0 min (160 k-points) on 16 vCPUs.", "r²SCAN+rVV10 single point (26 atoms, 160 k-points, spin-polarised): 6.1 min on 16 vCPUs (Intel Xeon).", "Together these used 2.7 vCPU-hours."]}}